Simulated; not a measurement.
{"formula": "CsGeBr2F", "space_group": "Cm", "property": "effective masses", "method": {"name": "r²SCAN+rVV10 without spin–orbit coupling or phonons, as the bare bands' conductivity masses, averaged over each edge's carriers at 300 K", "program": "The DFT code and BoltzTraP2 26.3.1", "known_error": "In our tests against HSE06 with spin–orbit coupling, r²SCAN's mean masses were 8% off for the electrons of 12 semiconductors and 13% off for the holes of nine, which were mostly too light."}, "notes": ["A carrier's mass is the harmonic mean over directions.", "The distance to the next band is the least at one k-point, among the states within 0.1 eV of the edge.", "Coordinates of k are in the reciprocal axes of the conventional cell.", "The remaining notes are on the crystal's structure and ground state.", "The gap of a halide in r²SCAN+rVV10 is typically 25 to 35% too narrow, by our tests."], "values": {"electron_mass_mₑ": 0.46, "electron_masses_by_direction_mₑ": {"along a": 0.3, "along b": 0.33, "normal to the ab plane": 6.3}, "electron_density_of_states_mass_mₑ": 0.98, "effective_density_of_conduction_states_at_300_K_per_cm3": 2.4e+19, "conduction_bottom_at": "zone-boundary point k = (1, 0, 0.5)", "distance_to_the_next_conduction_band_eV": 0.04, "hole_mass_mₑ": 0.31, "hole_masses_by_direction_mₑ": {"along a": 0.21, "along b": 0.22, "normal to the ab plane": 2.1}, "hole_density_of_states_mass_mₑ": 0.44, "effective_density_of_valence_states_at_300_K_per_cm3": 7.3e+18, "valence_top_at": "zone-boundary point k = (1, 0, 0.5)", "distance_to_the_next_valence_band_eV": 1.85}, "structure": {"cell": {"a": 8.199, "b": 8.002, "c": 4.772, "beta": 88.32}, "sites": [["Cs", "2a", 0, 0, 0], ["Ge", "2a", 0.4723, 0, 0.5136], ["Br", "4b", 0.2559, 0.2417, 0.4996], ["F", "2a", 0.4663, 0, 0.8924]], "relaxed_in": "r²SCAN+rVV10", "starting_structure": "a calculated one, made by putting other elements into a structure from the Materials Project or the Crystallography Open Database and relaxing it with the learned potential PET-OMat"}, "ground_state": {"method": "r²SCAN+rVV10", "program": "dft", "energy_above_hull_meV_per_atom": 63, "magnetic_order": "none"}, "run_times": {"this_property": ["r²SCAN+rVV10 single point with band energies (5 atoms, 54 k-points, bands at 93 k-points): 27 s on 4 vCPUs (Intel Xeon).", "r²SCAN+rVV10 single point with band energies, 4 runs (5 atoms, 54 k-points): from 9 s to 12 s (both of those: bands at 320 k-points) on 16 vCPUs (Intel Xeon), summing to 42 s.", "BoltzTraP2, band interpolation and Boltzmann transport (5 atoms, 3 bands, 612 irreducible k-points): 6 s on 4 vCPUs (AMD EPYC).", "Together these used 13 vCPU-minutes."]}}